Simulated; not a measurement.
{"formula": "CaNb2O3(PO4)2", "space_group": "C2/c", "property": "spin–orbit splittings at the band edges", "method": {"name": "r²SCAN with spin–orbit coupling", "program": "dft", "known_error": "In our tests on 11 semiconductors with no atom heavier than tellurium, r²SCAN's split-off energies were typically 5% under the measured ones (in Carrier and Wei, arXiv:cond-mat/0403409), while its gaps are usually too narrow, and its spin splittings have had only one test against measurement (Sakano et al., arXiv:1205.3005)."}, "notes": ["The bands, and so the gap, were made self-consistent with spin–orbit coupling, with no atom moved.", "The crystal has an inversion, which with time reversal keeps every level twofold, so no band's spins are split.", "Coordinates of k are in the reciprocal axes of the conventional cell.", "The remaining notes are on the crystal's structure and ground state.", "In a wide-gap oxide of Ti, V, Nb, Ta, Mo or W, the gap in r²SCAN is typically 0 to 15% below the measured edge of absorption, by our tests."], "structure": {"cell": {"a": 14.952, "b": 10.811, "c": 5.231, "beta": 93.72}, "sites": [["Ca", "4e", 0, 0.106, 0.25], ["Nb", "8f", 0.1246, 0.3804, 0.2377], ["P", "8f", 0.1476, 0.1671, 0.7452], ["O", "4e", 0, 0.3327, 0.25], ["O", "8f", 0.0842, 0.0689, 0.6342], ["O", "8f", 0.1117, 0.4751, 0.9267], ["O", "8f", 0.1191, 0.2141, 0.006], ["O", "8f", 0.1495, 0.2752, 0.5526], ["O", "8f", 0.2439, 0.1155, 0.7862]], "relaxed_in": "r²SCAN", "starting_structure": "a calculated one from the Materials Project"}, "values": {"r²SCAN_gap_without_the_coupling_eV": 3.11, "r²SCAN_gap_with_the_coupling_eV": 3.11, "valence_top_at": "Γ", "conduction_bottom_at": "zone-boundary point k = (1, 0, 0)", "valence_spin_splitting_meV": 0, "valence_spin_splitting_coefficient_α_eV_Å": 0, "conduction_spin_splitting_meV": 0, "conduction_spin_splitting_coefficient_α_eV_Å": 0}, "ground_state": {"method": "r²SCAN", "program": "dft", "energy_above_hull_meV_per_atom": 0, "magnetic_order": "none"}, "notes_on_the_results": {"notes": ["Without the coupling, neither edge is a threefold level that lies clear of the other bands, so no split-off energy is given."]}, "run_times": {"this_property": ["r²SCAN+SOC single point with band energies (32 atoms, 30 k-points, with a search for the band edges over many further k-points): 36 s on 16 vCPUs (AMD EPYC)."]}}